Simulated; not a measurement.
{"formula": "CsPt(PO4)2", "space_group": "R-3", "property": "plasma frequency and Fermi velocity", "method": {"name": "r²SCAN", "program": "The DFT code and BoltzTraP2 26.3.1", "known_error": "In our tests on 28 metals, its plasma frequencies missed the measured ones by 13% in the median and were mostly too high, most of all in the magnets Fe and FeSn, at 1.7 and 2.6 times the measured."}, "notes": ["BoltzTraP2 interpolated the bands from 538 irreducible k-points. The sums over the Fermi surface are at 300 K, without spin–orbit coupling. The plasma frequency is Drude's, unscreened. All electrons are taken to have one mean free path λ, which isn't calculated. Correlations that make electrons heavier are left out.", "These are the figures of the magnetic order that is given, and can change much with that order.", "The remaining notes are on the crystal's structure and ground state.", "Without a U, r²SCAN can turn an insulating oxide or halide with moments into a metal.", "r²SCAN can give a metal moments that are too large, or that the real one lacks, and can choose the wrong order."], "caution": "Some of these results are doubtful; see the notes after them.", "values": {"plasma_frequency_eV": 0.76, "rms_fermi_velocity_1e5_m_per_s": 1.04, "resistivity_times_mean_free_path_1e-16_ohm_m2": 127, "lowest_plasma_frequency_eV": 0.18, "highest_plasma_frequency_eV": 0.93, "resistivity_times_mean_free_path_along_best_axis_1e-16_ohm_m2": 89.7, "resistivity_times_mean_free_path_along_worst_axis_1e-16_ohm_m2": 793, "spin_polarisation_of_current_percent": -94}, "structure": {"cell": {"a": 4.789, "c": 27.571}, "sites": [["Cs", "3a", 0, 0, 0], ["Pt", "3b", 0, 0, 0.5], ["P", "6c", 0, 0, 0.2276], ["O", "6c", 0, 0, 0.2818], ["O", "18f", 0.017, 0.3712, 0.8751]], "relaxed_in": "r²SCAN", "starting_structure": "a calculated one from the Alexandria database"}, "ground_state": {"method": "r²SCAN", "program": "dft", "energy_above_hull_meV_per_atom": 59, "magnetic_order": "ferromagnetic", "kind_of_order_is_decided_in_this_method": false}, "notes_on_the_results": {"notes": ["The plasma frequency is 0.93 eV in the ab plane and 0.18 along c, with a root mean square of 0.76.", "The resistivity times λ is 89.7 × 10⁻¹⁶ Ω m² in the ab plane and 793 along c, with a harmonic mean of 127.", "The mean plasma frequency is 0.13 eV for the majority spin and 0.75 eV for the minority spin, which add in squares. In these sums the two spins have 0.05 and 0.26 states per eV and atom, with root-mean-square velocities of 0.42 and 1.13 × 10⁵ m/s. With one relaxation time, the current's spin polarisation is 94%, in favour of the minority spin.", "A plasma frequency under 0.2 eV may be mostly the k-mesh's noise.", "The remaining notes are on the crystal's structure and ground state.", "The magnetic order is undecided, since the lowest states are too close to rank with confidence.", "The Pt ions lie on a symmetry axis and, by a rough count from the net moment, may have their d level partly filled. Uniform strains that split it led to no clearly lower state, but no run started from a Jahn–Teller distortion that alternates from ion to ion. So r²SCAN could have missed a gap that needs such a distortion, or an order of the orbitals or charges.", "The ground state's Fermi level lies about 0.4 eV below a gap of about 2.4 eV, with 1 hole between them for every 12 atoms.", "Spin–orbit coupling takes the ground state's density of states at the Fermi level from 0.28 to 0.16 per eV per atom.", "Spin–orbit coupling takes the ground state's largest spin moment from 0.23 to 0.15 μB."]}, "run_times": {"this_property": ["r²SCAN single point with band energies, 5 runs (12 atoms, 578 k-points, spin-polarised): from 18 s (bands at 70 k-points) to 56 s (bands at 320 k-points) on 16 vCPUs (Intel Xeon), summing to 2.9 min.", "BoltzTraP2, band interpolation and Boltzmann transport, 3 runs (12 atoms, 6 bands): from 3 s (70 irreducible k-points) to 3 s (538 irreducible k-points) on 4 vCPUs (Intel Xeon), summing to 9 s.", "Together these used 47 vCPU-minutes."]}}